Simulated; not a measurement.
{"formula": "Y5HfN6", "space_group": "C2/m", "property": "relaxed structure and formation energy", "method": {"name": "r²SCAN", "program": "dft", "known_error": "On compounds other than oxides and halides in our tests, it missed measured formation enthalpies by 0.06 eV per atom and volumes by 1.6% on average. Its competing phases and elements may have used any of our builds. Put on one zero, their energies agreed within 0.13 meV per atom in nine of ten, but about one magnetic run in fifty ended in another state."}, "notes": ["A learned potential took the relaxation's first steps, and DFT finished it. No distortion of lower symmetry was looked for, except any that an order of spins or orbitals brings, so the crystal may be unstable against one.", "The values with spin–orbit coupling rest on a further run, with no atom moved. All the others leave it out.", "The hull is built from a list of measured and predicted phases of these elements, in the same method. Most of those were relaxed by a learned potential and then loosely by DFT, which in a few left the potential's cell as it was.", "In our tests the cohesive energies of 22 transition metals missed by 0.4 eV per atom on average, and a compound carries its elements' errors in proportion.", "The states at the Fermi level are averaged over about 0.1 eV.", "A label such as Y1 counts that element's sites, in the structure's order.", "The formation energy is relative to hcp Y (ferromagnetic in r²SCAN, unlike the real metal; the moments lower that metal by about 40 meV per Y atom), hcp Hf and N₂ molecules.", "Our list of phases has no other structure of this formula, so none was compared."], "structure": {"cell": {"a": 5.904, "b": 10.227, "c": 5.9, "beta": 109.48}, "sites": [["Y", "2a", 0, 0, 0], ["Y", "4g", 0, 0.334, 0], ["Y", "4h", 0, 0.1666, 0.5], ["Hf", "2d", 0, 0.5, 0.5], ["N", "4i", 0.2632, 0, 0.7404], ["N", "8j", 0.2385, 0.3416, 0.7401]], "relaxed_in": "r²SCAN", "before_relaxation": {"source": "a calculated one from the Alexandria database", "space_group": "C2/m", "cell": {"a": 5.933, "b": 10.271, "c": 5.93, "beta": 109.49}, "sites": [["Y", "2a", 0, 0, 0], ["Y", "4g", 0, 0.3339, 0], ["Y", "4h", 0, 0.1666, 0.5], ["Hf", "2d", 0, 0.5, 0.5], ["N", "4i", 0.2637, 0, 0.7401], ["N", "8j", 0.238, 0.3418, 0.7396]]}}, "values": {"formation_energy_eV_per_atom": -1.98, "energy_above_hull_meV_per_atom": 0, "cohesive_energy_eV_per_atom": 6.62, "band_gap_eV": 0.0, "states_at_fermi_level_per_eV_per_atom": 0.12, "unenhanced_sommerfeld_coefficient_mJ_per_K2_per_mol_of_atoms": 0.29, "density_g_per_cm3": 6.99, "volume_Å3_per_atom": 13.99, "magnetic_order": "none", "formation_energy_with_spin_orbit_eV_per_atom": -1.979, "band_gap_with_spin_orbit_eV": 0.0, "states_at_fermi_level_with_spin_orbit_per_eV_per_atom": 0.12, "dimensions_of_bonding": 3, "is_polar": false, "nearest_neighbours_Å": {"Hf–N": 2.3, "Y–N": 2.4}, "neighbours": {"Y1": "6 N (4 at 2.40 and 2 at 2.52 Å), 10 Y (8 at 3.41 and 2 at 3.42 Å) and 2 Hf at 3.41 Å [YN₆ octahedron, angles 85 to 95°]", "Y2": "6 N (4 at 2.40 and 2 at 2.53 Å), 10 Y (1 at 3.40, 6 at 3.41 and 3 at 3.42 Å) and 2 Hf at 3.40 Å [YN₆ octahedron, angles 85 to 93°]", "Y3": "6 N at 2.42 Å, 9 Y at 3.41 Å and 3 Hf at 3.41 Å [YN₆ octahedron, angles 85 to 92°]", "Hf": "6 N at 2.30 Å and 12 Y (4 at 3.40 and 8 at 3.41 Å) [HfN₆ octahedron]", "N1": "1 Hf at 2.30 Å and 5 Y (2 at 2.40, 2 at 2.42 and 1 at 2.52 Å)", "N2": "1 Hf at 2.30 Å and 5 Y (2 at 2.40, 2 at 2.42 and 1 at 2.53 Å)"}, "lowest_mixture_of_other_formulas": [{"formula": "Y3HfN4", "space_group": "Cmmm", "share_of_atoms": 0.667, "formation_energy_eV_per_atom": -1.97, "structure_is_from": "Alexandria"}, {"formula": "YN", "space_group": "Fm-3m", "share_of_atoms": 0.333, "formation_energy_eV_per_atom": -1.959, "structure_is_from": "the Materials Project"}], "energy_above_that_mixture_meV_per_atom": -14}, "notes_on_the_results": {"notes": ["Through their 6 N, Y1 and Y2 each share edges with 10 Y and 2 Hf, and corners with 4 Y (Y–N–Y 175°) and 2 Hf. Through its 6 N, Y3 shares edges with 9 Y and 3 Hf, and corners with 6 Y (Y–N–Y 175°). Through its 6 N, Hf shares edges with 12 Y, and corners with 6 Y.", "The relaxed crystal is itself among the listed phases, one from Alexandria.", "No lower state came from starting with parallel spins.", "Its Fermi level lies about 1.3 eV above a gap of about 0.4 eV, with 1 electron between them for every 12 atoms."]}, "run_times": {"relaxation_and_ground_state": ["The learned potential PET-MAD, first guess at the structure, which DFT may not use (12 atoms): 11 s on 4 vCPUs (Intel Xeon).", "r²SCAN single point, 2 runs (12 atoms): 11 s (192 k-points, light settings) and 13 s (4×4×4 k-mesh, spin-polarised) on 4 vCPUs (AMD EPYC).", "r²SCAN single point, 3 runs (12 atoms): from 7 s (192 k-points, spin-polarised, light settings) to 10 s (576 k-points) on 16 vCPUs (AMD EPYC), summing to 26 s.", "r²SCAN relaxation (12 atoms, 240 k-points, 5 steps): 12 s on 16 vCPUs (AMD EPYC).", "r²SCAN single point with band energies (12 atoms, 288 k-points, bands at 402 k-points): 17 s on 16 vCPUs (AMD EPYC).", "r²SCAN single point with density of states (12 atoms, 5×5×5 k-mesh, 10×10×10 k-mesh for the density of states): 10 s on 16 vCPUs (AMD EPYC).", "r²SCAN+SOC single point with density of states (12 atoms, 5×5×5 k-mesh, 10×10×10 k-mesh for the density of states): 37 s on 16 vCPUs (Intel Xeon).", "Together these used 30 vCPU-minutes."]}}